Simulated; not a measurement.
{"material": "amorphous SiO₂/largely crystalline HfO₂ with an oxide layer of 75% Li and 25% Al", "family": "dipole layers between amorphous silica and largely crystalline hafnia", "design": {"dopant": "Al", "codopant": "Li", "share": 75}, "added_cations_1e14_per_cm2": {"Al": 1.81, "Li": 5.44}, "method": "Learned potentials made this structure. NEP89 quenched the two films, and PET-MAD relaxed them, and then, with every mass set to 25 u, melted the middle of the stack at 5000 K, held it at 3200 K for 4.5 ps, cooled it to 1400 K in 9 ps and then to 100 K, and relaxed it. r²SCAN at 500 eV (PAW, Γ point, dipole correction) then relaxed it for up to 12 steps, towards 0.12 eV/Å. Atoms tagged 0 stayed where the potentials put them, and those tagged 2 moved as one body. The undoped stacks' and crystalline oxides' values were calculated beforehand in the DFT code, with the same PAW files. A threshold shift is the vacuum step of a blank, which is the same stack with a layer of HfO₂, less this stack's.", "check_against_measurements": "This method missed its check: for six elements, differences between mean shifts were 0.32 V off, where 0.25 was allowed and predicting no change gives 0.44. That supports a large change's direction, and not its size. The other quantities are unchecked. Measured with Al alone, in other stacks: +40 mV for each 10¹⁴/cm² (Suarez-Segovia et al., IEEE Electron Device Letters), and +0.12 V for 0.56 nm of its oxide (Zheng et al., IEEE Transactions on Electron Devices, 2022). No measured shift was compared for Li.", "limits": "There is no silicon channel, gate metal or fixed charge, and the layer was put at the interface by hand. The potentials have no explicit long-range electrostatics. PET-MAD's energies favour large dipoles more than r²SCAN's do, so it probably exaggerates differences between layers. The slab's free faces can set its gap. The melt's height is fixed by an assumed volume for each oxide, which the added thickness mostly repeats.", "note": "This is one small glass. Its step scatters from glass to glass by 0.6 to 1.2 V, depending on the layer, so only the mean of many is a prediction. A state's shares are as the DFT code divides it among the atoms, and another division would give other shares.", "zero_of_the_shifts": "The blank only adds HfO₂ to HfO₂, which should shift nothing, yet its vacuum step lies 0.26 ± 0.05 V from that of the stack with no layer, for an unknown cause. So the zero of these shifts is unsure by about that much, and those from the blank were mostly more negative than the measured ones.", "threshold_shift_of_all_cells_V": {"mean": -0.633, "standard_error": 0.081, "cells": 126, "mean_from_the_stack_with_no_layer": -0.372}, "r2SCAN": {"vacuum_step_hafnia_less_silica_eV": -1.726, "slab_gap_eV": 3.562, "highest_filled_state_shares": {"O": 0.94, "Si": 0.01, "Hf": 0.01, "Li": 0.02, "Al": 0.02}, "lowest_empty_state_shares": {"O": 0.39, "Si": 0.0, "Hf": 0.61, "Li": 0.0, "Al": 0.0}, "threshold_shift_V": 0.624, "largest_force_left_eV_per_angstrom": 0.092, "dopants": {"Al": {"effective_coordination_number": 4.45, "oxygen_bond_angstrom": 1.788, "share_of_its_oxygens_on_Si": 0.43, "share_of_its_oxygens_on_Hf": 0.43}, "Li": {"effective_coordination_number": 2.92, "oxygen_bond_angstrom": 1.958, "share_of_its_oxygens_on_Si": 0.65, "share_of_its_oxygens_on_Hf": 0.53}}, "Si_O_Si_bridges": 40, "oxygens_on_one_Si": 16, "O_O_bonds": 0}, "structure_from_the_learned_potentials": {"cell_angstrom": [10.5, 10.5, 27.0], "elements": "O Si O Si O O Si Si O Si O Si O O O O Si O O O O Si Si O O O Si O O O O O Si O O O O Si O O O O Si O O Si Si Si O O O Si O O Si O O O O O O Si Si O O O O O Si Si Si Si O O O O O Hf O Hf O Hf O O O O Hf O O O Hf O O O Hf Hf O O O O O Hf O O O Hf O O O O O Hf Hf Hf Hf Hf Hf O O Hf O O O O Hf Hf O Hf O O Hf O Hf O O O O Hf Hf Hf O O O O O O Li Li Li Al O Li O Al Li O Li O", "tags": "11000111100000111010100001100110101010001001010000001100100111111111110012121112111122121221121111122122122212211212212221221212222211112212121111111111111111", "positions_angstrom": [[2.914, 10.123, 13.922], [6.684, 4.132, 11.03], [5.775, 4.204, 5.345], [0.482, 7.724, 5.988], [7.397, 4.171, 7.355], [2.883, 3.566, 9.69], [5.72, 0.744, 9.81], [10.175, 9.341, 13.31], [5.21, 3.434, 11.035], [7.151, 4.893, 5.908], [1.87, 5.605, 8.223], [2.647, 4.184, 8.234], [4.549, 8.046, 6.246], [10.038, 4.964, 7.22], [6.452, 2.097, 9.254], [6.272, 5.65, 10.548], [5.968, 6.939, 9.668], [0.224, 9.252, 5.444], [7.419, 7.742, 9.673], [6.677, 8.81, 7.359], [4.41, 0.03, 9.14], [1.114, 0.074, 5.896], [10.056, 5.0, 5.588], [2.691, 8.866, 8.149], [0.391, 0.531, 7.265], [1.094, 6.325, 12.155], [3.591, 3.543, 11.146], [0.072, 7.45, 7.564], [1.223, 1.496, 5.115], [10.32, 6.299, 9.84], [8.253, 1.504, 11.739], [8.544, 4.627, 5.084], [3.574, 9.164, 9.526], [0.797, 4.043, 5.108], [2.907, 2.382, 12.042], [3.434, 2.932, 5.399], [6.933, 10.192, 9.645], [5.918, 7.465, 6.877], [4.088, 4.281, 7.498], [10.306, 6.548, 5.106], [1.851, 4.339, 13.815], [8.363, 1.619, 7.45], [0.286, 5.98, 8.244], [10.455, 2.943, 11.434], [2.669, 10.062, 5.95], [7.811, 5.525, 13.211], [9.507, 0.617, 8.072], [7.537, 9.067, 8.705], [5.611, 6.534, 8.169], [2.092, 7.518, 5.936], [8.942, 9.605, 8.177], [4.738, 3.371, 6.302], [8.071, 3.627, 10.256], [9.689, 1.39, 9.508], [7.131, 2.637, 7.839], [1.788, 3.089, 7.362], [8.868, 6.11, 12.083], [5.706, 2.26, 7.072], [6.842, 6.506, 5.94], [7.138, 4.174, 12.593], [2.674, 9.133, 10.816], [9.116, 2.357, 10.72], [2.324, 5.579, 12.92], [4.717, 7.938, 10.05], [3.318, 5.043, 11.744], [0.527, 8.502, 14.432], [5.429, 0.854, 11.382], [9.966, 8.362, 11.942], [2.538, 0.465, 15.21], [10.217, 6.766, 11.439], [1.808, 2.898, 5.724], [3.081, 8.616, 6.584], [3.892, 7.681, 16.258], [2.236, 8.859, 21.912], [7.118, 10.137, 16.284], [5.736, 8.857, 21.908], [2.238, 5.496, 18.177], [0.364, 6.346, 17.712], [0.994, 8.076, 17.087], [3.987, 2.46, 21.474], [0.286, 2.985, 16.982], [4.064, 1.464, 17.885], [8.098, 2.493, 16.376], [5.764, 5.126, 18.335], [3.989, 3.929, 20.083], [7.488, 3.928, 20.092], [0.98, 2.262, 12.975], [2.245, 6.416, 21.857], [7.185, 9.487, 12.65], [0.486, 3.932, 20.096], [7.486, 2.455, 21.479], [2.327, 0.175, 18.377], [5.634, 10.482, 18.313], [9.236, 6.415, 21.864], [4.174, 6.148, 17.635], [0.756, 1.274, 17.794], [5.78, 8.655, 14.832], [3.744, 5.034, 15.952], [8.917, 7.631, 17.042], [2.24, 3.608, 21.904], [7.49, 1.203, 19.893], [10.055, 9.105, 16.232], [3.995, 6.458, 19.898], [0.479, 1.206, 19.898], [10.166, 2.82, 14.301], [5.739, 5.047, 20.38], [0.484, 9.178, 20.098], [7.489, 6.456, 19.901], [6.573, 6.582, 13.274], [3.985, 9.177, 20.091], [9.234, 3.607, 21.912], [9.406, 3.826, 15.732], [2.086, 3.921, 15.935], [3.988, 7.709, 21.485], [5.107, 6.772, 14.645], [0.486, 7.711, 21.492], [9.236, 5.048, 20.388], [6.254, 6.074, 16.062], [5.738, 1.164, 21.844], [7.486, 7.708, 21.488], [3.985, 1.203, 19.892], [9.468, 0.168, 17.869], [7.488, 9.175, 20.094], [5.738, 6.413, 21.858], [5.259, 9.174, 16.734], [0.485, 2.46, 21.482], [0.525, 5.283, 16.025], [5.737, 10.291, 20.375], [0.488, 6.458, 19.906], [9.234, 8.859, 21.916], [2.235, 10.295, 20.381], [5.734, 3.606, 21.905], [7.356, 6.432, 17.716], [3.254, 6.756, 13.588], [8.957, 9.658, 14.432], [9.1, 5.262, 18.169], [2.235, 1.168, 21.849], [9.235, 10.295, 20.382], [7.368, 1.138, 17.598], [2.239, 5.048, 20.382], [1.09, 0.184, 16.025], [9.232, 1.165, 21.855], [2.623, 2.693, 17.502], [2.38, 2.06, 14.84], [8.473, 5.211, 14.62], [6.399, 1.001, 14.006], [2.321, 8.097, 14.849], [6.412, 2.401, 15.252], [2.094, 9.953, 12.267], [6.898, 0.664, 12.336], [5.801, 7.754, 18.019], [7.663, 7.988, 11.874], [3.827, 0.209, 16.253], [7.101, 9.864, 14.404], [3.403, 7.552, 11.55], [5.724, 2.247, 17.182], [4.247, 0.993, 12.906], [0.409, 0.24, 12.847]]}, "structure_after_r2SCAN": {"cell_angstrom": [10.5, 10.5, 27.0], "elements": "O Si O Si O O Si Si O Si O Si O O O O Si O O O O Si Si O O O Si O O O O O Si O O O O Si O O O O Si O O Si Si Si O O O Si O O Si O O O O O O Si Si O O O O O Si Si Si Si O O O O O Hf O Hf O Hf O O O O Hf O O O Hf O O O Hf Hf O O O O O Hf O O O Hf O O O O O Hf Hf Hf Hf Hf Hf O O Hf O O O O Hf Hf O Hf O O Hf O Hf O O O O Hf Hf Hf O O O O O O Li Li Li Al O Li O Al Li O Li O", "tags": "11000111100000111010100001100110101010001001010000001100100111111111110012121112111122121221121111122122122212211212212221221212222211112212121111111111111111", "positions_angstrom": [[3.116, 10.166, 13.784], [6.762, 4.146, 11.016], [5.775, 4.204, 5.345], [0.482, 7.724, 5.988], [7.397, 4.171, 7.355], [2.935, 3.548, 9.672], [5.733, 0.743, 9.791], [10.34, 9.374, 13.19], [5.304, 3.422, 11.048], [7.151, 4.893, 5.908], [1.87, 5.605, 8.223], [2.647, 4.184, 8.234], [4.549, 8.046, 6.246], [10.038, 4.964, 7.22], [6.462, 2.099, 9.25], [6.319, 5.656, 10.544], [5.982, 6.942, 9.665], [0.224, 9.252, 5.444], [7.442, 7.735, 9.658], [6.677, 8.81, 7.359], [4.435, 0.036, 9.1], [1.114, 0.074, 5.896], [10.056, 5.0, 5.588], [2.691, 8.866, 8.149], [0.391, 0.531, 7.265], [1.188, 6.317, 12.09], [3.684, 3.551, 11.104], [0.072, 7.45, 7.564], [1.223, 1.496, 5.115], [10.327, 6.285, 9.824], [8.309, 1.53, 11.709], [8.544, 4.627, 5.084], [3.596, 9.175, 9.505], [0.797, 4.043, 5.108], [2.996, 2.388, 11.997], [3.434, 2.932, 5.399], [6.95, 10.197, 9.644], [5.918, 7.465, 6.877], [4.088, 4.281, 7.498], [10.306, 6.548, 5.106], [2.04, 4.381, 13.727], [8.363, 1.619, 7.45], [0.286, 5.98, 8.244], [10.504, 2.988, 11.401], [2.669, 10.062, 5.95], [7.936, 5.517, 13.207], [9.507, 0.617, 8.072], [7.537, 9.067, 8.705], [5.611, 6.534, 8.169], [2.092, 7.518, 5.936], [8.942, 9.605, 8.177], [4.738, 3.371, 6.302], [8.126, 3.636, 10.208], [9.73, 1.4, 9.493], [7.131, 2.637, 7.839], [1.788, 3.089, 7.362], [8.984, 6.14, 12.103], [5.706, 2.26, 7.072], [6.842, 6.506, 5.94], [7.268, 4.174, 12.567], [2.72, 9.205, 10.809], [9.172, 2.378, 10.692], [2.464, 5.634, 12.815], [4.758, 7.972, 10.058], [3.447, 5.063, 11.662], [0.709, 8.542, 14.296], [5.471, 0.834, 11.369], [10.093, 8.389, 11.848], [2.765, 0.491, 15.088], [10.313, 6.782, 11.405], [1.808, 2.898, 5.724], [3.081, 8.616, 6.584], [4.092, 7.693, 16.219], [2.526, 8.841, 21.777], [7.37, 10.074, 16.183], [6.026, 8.839, 21.772], [2.511, 5.493, 18.037], [0.638, 6.387, 17.576], [1.242, 8.097, 16.884], [4.277, 2.442, 21.339], [0.582, 3.031, 16.921], [4.339, 1.469, 17.746], [8.398, 2.456, 16.327], [6.06, 5.091, 18.216], [4.279, 3.911, 19.948], [7.778, 3.91, 19.957], [1.08, 2.339, 12.915], [2.535, 6.398, 21.721], [7.306, 9.46, 12.556], [0.776, 3.914, 19.96], [7.775, 2.437, 21.343], [2.606, 0.177, 18.245], [5.895, 10.475, 18.193], [9.525, 6.397, 21.728], [4.47, 6.123, 17.518], [1.036, 1.283, 17.667], [5.936, 8.642, 14.741], [3.985, 5.081, 15.775], [9.178, 7.643, 16.959], [2.53, 3.59, 21.768], [7.78, 1.185, 19.757], [10.251, 9.132, 16.102], [4.284, 6.44, 19.762], [0.768, 1.188, 19.762], [10.376, 2.929, 14.31], [6.029, 5.029, 20.245], [0.774, 9.16, 19.963], [7.779, 6.438, 19.766], [6.691, 6.563, 13.241], [4.275, 9.159, 19.956], [9.524, 3.589, 21.776], [9.619, 3.903, 15.782], [2.317, 3.944, 15.812], [4.277, 7.691, 21.349], [5.216, 6.756, 14.583], [0.776, 7.693, 21.356], [9.526, 5.03, 20.252], [6.391, 6.114, 16.01], [6.027, 1.146, 21.709], [7.776, 7.69, 21.353], [4.275, 1.185, 19.757], [9.742, 0.146, 17.755], [7.778, 9.157, 19.958], [6.028, 6.395, 21.722], [5.477, 9.162, 16.638], [0.774, 2.442, 21.347], [0.777, 5.33, 15.907], [6.027, 10.273, 20.24], [0.778, 6.44, 19.771], [9.524, 8.841, 21.781], [2.524, 10.277, 20.245], [6.024, 3.588, 21.769], [7.608, 6.442, 17.586], [3.374, 6.826, 13.494], [9.127, 9.664, 14.318], [9.368, 5.226, 17.975], [2.524, 1.15, 21.713], [9.524, 10.277, 20.246], [7.639, 1.079, 17.484], [2.529, 5.03, 20.246], [1.324, 0.203, 15.904], [9.522, 1.147, 21.72], [2.912, 2.7, 17.362], [2.599, 2.088, 14.739], [8.587, 5.204, 14.628], [6.543, 0.961, 13.95], [2.436, 8.098, 14.856], [6.703, 2.378, 15.142], [2.239, 10.211, 12.149], [6.977, 0.631, 12.265], [6.067, 7.756, 17.939], [7.754, 7.935, 11.816], [4.064, 0.222, 16.115], [7.271, 9.832, 14.308], [3.662, 7.961, 11.813], [6.006, 2.208, 17.025], [4.388, 1.08, 12.91], [0.536, 0.307, 12.762]]}, "run_times": ["melt and quench of 2 cells with the learned potential PET-MAD, 64 runs (158 atoms): 1,994 to 8,509 s each on 4 vCPUs (AMD EPYC, Intel Xeon).", "r²SCAN relaxation, 126 runs (158 atoms): 89 to 1,089 s each on 16 vCPUs (AMD EPYC, Intel Xeon).", "HSE06 single point, 4 runs (158 atoms): 384 to 628 s each on 16 vCPUs (AMD EPYC, Intel Xeon)."]}